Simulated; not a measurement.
{"formula": "C17H17FO2", "space_group": "P-1", "property": "spin–orbit splittings at the band edges", "method": {"name": "r²SCAN with spin–orbit coupling", "program": "dft", "known_error": "In our tests on 11 semiconductors with no atom heavier than tellurium, r²SCAN's split-off energies were typically 5% under the measured ones (in Carrier and Wei, arXiv:cond-mat/0403409), while its gaps are usually too narrow, and its spin splittings have had only one test against measurement (Sakano et al., arXiv:1205.3005)."}, "notes": ["The bands, and so the gap, were made self-consistent with spin–orbit coupling, with no atom moved.", "The crystal has an inversion, which with time reversal keeps every level twofold, so no band's spins are split.", "Coordinates of k are in the reciprocal axes of the conventional cell.", "The remaining notes are on the crystal's structure and ground state.", "In a crystal of molecules, the gap in r²SCAN+rVV10 was typically 35 to 45% narrower than by G₀W₀ in our tests."], "values": {"r²SCAN_gap_without_the_coupling_eV": 2.75, "r²SCAN_gap_with_the_coupling_eV": 2.75, "valence_top_at": "zone-boundary point k = (0.5, 0, 0.5)", "conduction_bottom_at": "zone-boundary point k = (0, 0.5, 0)", "valence_spin_splitting_meV": 0, "valence_spin_splitting_coefficient_α_eV_Å": 0, "conduction_spin_splitting_meV": 0, "conduction_spin_splitting_coefficient_α_eV_Å": 0}, "structure": {"cell": {"a": 8.239, "b": 8.444, "c": 10.626, "alpha": 71.43, "beta": 80.55, "gamma": 66.27}, "sites": [["C", "2i", 0.0075, 0.3039, 0.166], ["C", "2i", 0.0308, 0.6093, 0.1884], ["C", "2i", 0.0736, 0.7557, 0.2], ["C", "2i", 0.1321, 0.3778, 0.8439], ["C", "2i", 0.1377, 0.5339, 0.854], ["C", "2i", 0.1243, 0.8456, 0.4315], ["C", "2i", 0.1691, 0.2959, 0.1966], ["C", "2i", 0.181, 0.4503, 0.209], ["C", "2i", 0.2255, 0.5112, 0.4939], ["C", "2i", 0.2538, 0.6737, 0.3998], ["C", "2i", 0.2617, 0.6752, 0.2507], ["C", "2i", 0.3239, 0.3493, 0.4774], ["C", "2i", 0.3406, 0.4794, 0.2353], ["C", "2i", 0.3637, 0.8286, 0.0174], ["C", "2i", 0.366, 0.79, 0.1648], ["C", "2i", 0.4484, 0.3422, 0.3574], ["C", "2i", 0.4476, 0.8472, 0.6561], ["H", "2i", -0.0064, 0.1856, 0.1566], ["H", "2i", -0.0133, 0.8653, 0.4232], ["H", "2i", 0.1268, 0.5301, 0.5746], ["H", "2i", 0.1472, 0.9648, 0.3674], ["H", "2i", 0.1401, 0.8355, 0.5342], ["H", "2i", 0.248, 0.2536, 0.8583], ["H", "2i", 0.242, 0.9445, 0.9824], ["H", "2i", 0.2823, 0.1699, 0.2085], ["H", "2i", 0.3128, 0.2266, 0.5448], ["H", "2i", 0.3583, 0.718, -0.0115], ["H", "2i", 0.3884, 0.6624, 0.4119], ["H", "2i", 0.3623, 0.926, 0.5716], ["H", "2i", 0.3623, 0.8472, 0.7464], ["H", "2i", 0.4309, 0.474, 0.1477], ["H", "2i", 0.4766, 0.8633, 0.9683], ["H", "2i", 0.467, 0.0818, 0.3444], ["H", "2i", 0.4539, 0.603, 0.6349], ["O", "2i", 0.0216, 0.085, 0.8266], ["O", "2i", 0.4418, 0.8518, 0.2139], ["F", "2i", 0.2917, 0.5298, 0.8869]], "relaxed_in": "r²SCAN+rVV10", "starting_structure": "a measured one from the Crystallography Open Database"}, "ground_state": {"method": "r²SCAN+rVV10", "program": "dft", "energy_above_hull_meV_per_atom": 188, "magnetic_order": "none"}, "notes_on_the_results": {"notes": ["Without the coupling, neither edge is a threefold level that lies clear of the other bands, so no split-off energy is given.", "The remaining notes are on the crystal's structure and ground state.", "Its volume ends 7% smaller than in the measured structure from which it began. The calculation leaves out thermal and zero-point expansion."]}, "run_times": {"this_property": ["r²SCAN single point, 2 runs (74 atoms): 7 s (18 k-points) and 17 s (75 k-points) on 16 vCPUs (AMD EPYC).", "r²SCAN single point with band energies, 3 runs (74 atoms, 18 k-points): from 14 s (bands at 66 k-points) to 47 s (bands at 45 k-points) on 16 vCPUs, summing to 81 s.", "r²SCAN+SOC single point with band energies (74 atoms, 18 k-points, with a search for the band edges over many further k-points): 19 s on 16 vCPUs (AMD EPYC).", "Together these used 33 vCPU-minutes."]}}